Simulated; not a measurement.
{"formula": "Sr4Fe3MoO12", "space_group": "P4/mmm", "property": "band gap", "method": {"name": "HSE06, without phonons or spin–orbit coupling", "program": "dft", "known_error": "In our tests on 44 magnetic insulators of 3d metals, HSE06 missed the measured gap, mostly an edge of absorption, by 0.7 eV on average, and was usually too wide."}, "notes": ["Whether the gap is direct is left open, since the calculated cell is nearly 4 copies of a smaller one, whose bands it folds together.", "HSE06 can hold up moments and open a false gap in a compound that is really a metal, as many with one d electron or a mixed valence are.", "The remaining notes are on the crystal's structure and ground state.", "r²SCAN+U can choose the wrong magnetic order, or give one to a crystal that really has none."], "values": {"band_gap_eV": 1.01, "gap_type": null, "least_direct_gap_eV": null, "sizes_of_the_largest_moments_within_atomic_spheres_μB": {"Fe": 4.02, "O": 0.11}}, "structure": {"cell": {"a": 5.517, "c": 7.929}, "sites": [["Sr", "4i", 0, 0.5, 0.236], ["Fe", "1a", 0, 0, 0], ["Fe", "1b", 0, 0, 0.5], ["Fe", "1c", 0.5, 0.5, 0], ["Mo", "1d", 0.5, 0.5, 0.5], ["O", "2g", 0, 0, 0.2476], ["O", "2h", 0.5, 0.5, 0.2606], ["O", "4j", 0.2577, 0.2577, 0], ["O", "4k", 0.2565, 0.2565, 0.5]], "relaxed_in": "r²SCAN+U (U = 2.5 eV on Fe and 2.7 eV on Mo)", "starting_structure": "a calculated one from the Materials Project"}, "ground_state": {"method": "r²SCAN+U", "program": "dft", "energy_above_hull_meV_per_atom": 8, "band_gap_eV": 0.31, "magnetic_order": "ferrimagnetic"}, "run_times": {"this_property": ["HSE06 single point with band energies (20 atoms, 32 k-points, bands at 2 k-points, spin-polarised): 51 s on 16 vCPUs (AMD EPYC)."]}}